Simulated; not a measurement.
{"formula": "Ca5Ni15B4", "space_group": "P6_3/mmc", "property": "optical response and colour of a metal", "method": {"name": "r²SCAN", "program": "dft", "known_error": "In our tests on 21 metals, its reflectance near 633 nm missed the measured one by 4 percentage points in the median, but by 19 to 28 in copper, TiN and AuAl₂, and in an earlier test by 38 in VN."}, "notes": ["The spectrum is that of independent particles, without local fields or spin–orbit coupling. The free electrons' damping isn't calculated, but taken as 0.1 eV. The transitions between bands are smeared by 0.1 eV, and their lifetimes, which would smooth peaks and dips, are left out.", "A reflectance is a flat surface's at normal incidence, and the colour is that of its mirror reflection in daylight. They and ε are means over polarisations. The film is free-standing and has that mean ε, and the sunlight is AM1.5G. The sphere is far smaller than the wavelength, and a value for a range is a mean over photon energy.", "The lowest plasmon is taken as the first energy at which ε₁ rises through zero with an ε₂ under 2, or under 5 if that zero is sharp. The strongest peak of energy loss can lie far higher. Over 8 eV ε₁ often grazes zero, so the plasmon can be many eV wide, and another zero could have counted. Its energy hasn't been tested against measurement."], "structure": {"cell": {"a": 5.05, "c": 27.585}, "sites": [["Ca", "2c", "1/3", "2/3", 0.25], ["Ca", "4f", "1/3", "2/3", 0.0185], ["Ca", "4f", "1/3", "2/3", 0.1313], ["Ni", "2a", 0, 0, 0], ["Ni", "2b", 0, 0, 0.25], ["Ni", "2d", "1/3", "2/3", 0.75], ["Ni", "12k", 0.1639, 0.3278, 0.578], ["Ni", "12k", 0.1673, 0.3346, 0.6777], ["B", "4e", 0, 0, 0.1284], ["B", "4f", "1/3", "2/3", 0.6267]], "relaxed_in": "r²SCAN", "starting_structure": "a measured one from the Crystallography Open Database"}, "values": {"unscreened_plasma_energy_of_free_electrons_eV": 2.19, "least_unscreened_plasma_energy_over_polarisations_eV": 2.02, "polarisation_of_plasmon_and_onset": "along c", "lowest_plasmon_eV": 9.47, "interband_onset_eV": null, "reflectance_percent": {"450 nm": 51, "550 nm": 56, "633 nm": 59, "650 nm": 59}, "permittivity_at_633_nm": {"ε1": -5.4, "ε2": 18}, "interband_ε2": {"0.5 eV": 84, "0.75 eV": 62, "1 eV": 39, "1.25 eV": 31, "1.5 eV": 26, "2 eV": 18, "3 eV": 10, "5 eV": 6.5}, "plasmonic_quality_−ε1/ε2_at_633_nm": 0.29, "colour_CIELAB": {"L*": 80, "a*": 0, "b*": 5, "C*": 5}, "sunlight_absorbed_by_an_opaque_piece_percent": 40, "daylight_through_a_10_nm_film_percent": 27, "width_of_hyperbolic_range_eV": 0.0, "absorption_of_a_small_sphere_in_water_um2_per_um3": {"400 to 700 nm": 20, "700 to 1350 nm": 5.0}, "mean_interband_ε2_from_800_to_2500_nm": 45}, "ground_state": {"method": "r²SCAN", "program": "dft", "energy_above_hull_meV_per_atom": 0, "magnetic_order": "none"}, "notes_on_the_results": {"notes": ["The free electrons' plasma energy is 2.19 eV (2.0 across c and 2.5 along c). The plasmon is given for light polarised along c, where the crystal conducts best. With the transitions between bands, the lowest plasmon lies at 9.47 eV, where that polarisation's ε₁ rises through zero and ε₂, with the free electrons' part, is 1.7.", "For light polarised along c, the ε₂ of the transitions between bands is already over 1 at 0.3 eV, the lowest energy that is looked at, so no onset is given. A clear window, in which it stays under 1 just above the plasmon, is looked for only where the plasmon lies under 5 eV.", "At 633 nm, depending on the polarisation, it reflects 57% across c and 61% along c, a contrast of 4 points.", "The absorption of a small sphere of it in water has no strong, clear peak between 0.5 and 5 eV, but rises to 70 μm² per μm³ by 5 eV. The sphere's plasmon needs ε₁ near −3.5 and a small ε₂.", "From 3.85 eV to 4.52 eV, ε₁ is negative for one polarisation and positive for another, and that is the widest of several such stretches. But to count as hyperbolic it has to be larger in size than ε₂ in both, and no such range is 0.05 eV wide. Within that stretch it comes nearest at 4.00 eV, where ε is 0.48 + 6.9i across c and −2.4 + 6.5i along c."]}, "run_times": {"this_property": ["r²SCAN single point with independent-particle optics (48 atoms, 162 k-points, 728 bands, k·p interpolation between the k-points): 6.0 min on 16 vCPUs (AMD EPYC)."]}}